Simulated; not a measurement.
{"formula": "NiFe2(PO4)2", "space_group": "P2_1/c", "property": "electronic permittivity and Born charges", "method": {"name": "HSE06 perturbation theory, with the ions held, on the structure from r²SCAN+U (U = 2.4 eV on Ni and 2.5 eV on Fe), in its magnetic order and averaged over that order's domains", "program": "dft", "known_error": "In our tests of HSE06 on 15 magnetic insulators, beside four in which it gave no value or didn't finish, the electronic permittivity was typically 6% from the measured one, and no crystal's mean error was much over 10%, except in two compounds of Eu, whose values were 20 and 51% too high."}, "notes": ["The indices and the reflectance, at normal incidence, hold well below the gap and above the vibrations, and the polarisability is by Clausius and Mossotti's relation. A single permittivity is a mean over directions, and the single index and the reflectance follow from the mean electronic permittivity. The principal indices are listed lowest first, and the birefringence is their spread.", "Tensors have x along a and y in the plane of a and b, and a Born tensor is that of the atom at its site's listed position, with a row for each direction of the field. An element's sites are numbered in the structure's order.", "The structure's stability wasn't tested in HSE06.", "The remaining notes are on the crystal's structure and ground state.", "In our tests on oxides, the gap in r²SCAN with a U missed measured ones by 0.5 eV on average, and was about as often too wide as too narrow.", "r²SCAN+U can choose the wrong magnetic order, or give one to a crystal that really has none."], "caution": "The crystal's structure or ground state is in some doubt; see the notes after the results.", "values": {"electronic_permittivity": 3.06, "refractive_index": 1.75, "principal_refractive_indices": [1.696, 1.777, 1.777], "birefringence": 0.081, "reflectance_below_the_gap": 0.074, "electronic_polarisability_Å3_per_formula_unit": 14.4, "electronic_permittivity_tensor": [[3.01, 0, -0.14], [0, 3.16, 0], [-0.14, 0, 3.03]], "born_charges_e": [{"site": "Ni", "mean": 2.05, "tensor": [[1.74, -0.22, -0.43], [-0.18, 2.68, 0], [-0.53, 0.07, 1.72]]}, {"site": "Fe", "mean": 2.44, "tensor": [[2.59, 0.03, 0], [-0.13, 2.16, 0.02], [0.03, -0.09, 2.57]]}, {"site": "P", "mean": 3.54, "tensor": [[3.46, 0.11, -0.48], [-0.19, 3.76, 0.04], [-0.36, 0.11, 3.41]]}, {"site": "O1", "mean": -1.8, "tensor": [[-2.1, 0.12, -0.26], [0.16, -1.68, 0], [-0.21, 0, -1.62]]}, {"site": "O2", "mean": -1.69, "tensor": [[-1.17, 0.3, 0.26], [0.23, -2.5, 0.19], [0.25, 0.09, -1.41]]}, {"site": "O3", "mean": -1.68, "tensor": [[-1.27, 0.28, 0.03], [0.3, -1.51, -0.06], [0.01, -0.15, -2.25]]}, {"site": "O4", "mean": -1.84, "tensor": [[-2.38, -0.05, 0.67], [0.17, -1.57, 0.33], [0.55, 0.41, -1.56]]}]}, "structure": {"cell": {"a": 6.035, "b": 4.713, "c": 10.406, "beta": 90.81}, "sites": [["Ni", "2a", 0, 0, 0], ["Fe", "4e", 0.2637, 0.0241, 0.718], ["P", "4e", 0.2375, 0.5746, 0.9027], ["O", "4e", 0.0272, 0.7264, 0.8413], ["O", "4e", 0.2202, 0.2485, 0.399], ["O", "4e", 0.2442, 0.6949, 0.0402], ["O", "4e", 0.4289, 0.6829, 0.8204]], "relaxed_in": "r²SCAN+U (U = 2.4 eV on Ni and 2.5 eV on Fe)", "starting_structure": "a calculated one from the Materials Project"}, "ground_state": {"method": "r²SCAN+U", "program": "dft", "energy_above_hull_meV_per_atom": 0, "magnetic_order": "ferrimagnetic", "kind_of_order_is_decided_in_this_method": false}, "notes_on_the_results": {"notes": ["The remaining notes are on the crystal's structure and ground state.", "The magnetic order is undecided, since the lowest states are too close to rank with confidence."]}, "run_times": {"this_property": ["HSE06 single point (26 atoms, 18 k-points, spin-polarised): 7.8 min on 16 vCPUs (AMD EPYC).", "HSE06 DFPT permittivity and Born charges with their ground state (26 atoms, 18 k-points, spin-polarised): 31 min on 32 vCPUs (AMD EPYC).", "Together these used 18 vCPU-hours."]}}